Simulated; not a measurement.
{"series": "Exchange of F in MF2 with NH3, in the gas", "what_changes": "the central atom, M", "about": "These values are gathered from the members' own records, and the series may have further members that aren't given here. A pair of members is compared in the methods that have both. The methods disagree on it if two put it in opposite orders, each by more than any stated margin, and it's otherwise too close to tell if one is within that margin. Signs are counted likewise. A percentage is null where the mean size is within the margin. Agreement between methods doesn't show that they're right.", "quantities": [{"quantity": "the reaction's enthalpy at 298 K, in kJ/mol", "methods_and_checks": ["Single points, in Gaussian bases, on PBE0-D3(BJ) structures, with shared vibrational and spin–orbit terms. CCSD(T) is in a triple-zeta basis, with MP2's correction to quadruple zeta. A member may never have been made. The check that follows covers only the members that are marked as within it. On 30 measured exchange enthalpies (nearly all the mean, per ligand, of replacing all of a centre's halides, methyls or hydrides with HF or water), ωB97M-V is off by a mean of 5 kJ/mol (11%), and passes the marks that were set beforehand."], "members": [{"member": "MgF2", "ωB97M-V": 113.3, "PBE0-D3(BJ)": 112.0, "r²SCAN-D4": 118.1, "ωB97M(2)": 113.2, "CCSD(T)": 113.2}, {"member": "CoF2", "note": "The DFT code warned of CoF2 in r²SCAN-D4 (unstable start), so that method's value is less sure. The DFT code warned of CoF2 in CCSD(T) (reference not lowest), so that method's value is less sure. The DFT code warned of CoF(NH2) in CCSD(T) (reference not lowest), so that method's value is less sure.", "ωB97M-V": 63.3, "PBE0-D3(BJ)": 61.7, "r²SCAN-D4": 53.0, "ωB97M(2)": 59.4, "CCSD(T)": 56.4}, {"member": "NiF2", "note": "The DFT code warned of NiF2 in CCSD(T) (reference not lowest), so that method's value is less sure. CCSD(T) is unsure for NiF(NH2), whose T1 diagnostic is 0.040.", "ωB97M-V": 36.6, "PBE0-D3(BJ)": 29.5, "r²SCAN-D4": 33.5, "ωB97M(2)": 29.2, "CCSD(T)": 35.4}, {"member": "ZnF2", "ωB97M-V": 38.5, "PBE0-D3(BJ)": 35.3, "r²SCAN-D4": 39.8, "ωB97M(2)": 36.7, "CCSD(T)": 30.9}, {"member": "SeF2", "ωB97M-V": -49.0, "PBE0-D3(BJ)": -57.2, "r²SCAN-D4": -50.5, "ωB97M(2)": -51.4, "CCSD(T)": -58.4}, {"member": "TeF2", "ωB97M-V": -7.7, "PBE0-D3(BJ)": -14.9, "r²SCAN-D4": -6.3, "ωB97M(2)": -10.4, "CCSD(T)": -17.0}], "agreement": {"margin": 4.0, "all methods": {"on_each_member's_sign": {"agree": 6, "disagree": 0}, "on_each_pair's_order": {"agree": 14, "disagree": 1}}, "PBE0-D3(BJ) against ωB97M-V": {"on_each_member's_sign": {"agree": 6, "disagree": 0}, "on_each_pair's_order": {"agree": 14, "disagree": 0, "too_close_to_tell": 1}, "mean_difference": -4.77, "mean_absolute_difference_as_percent_of_the_mean_size": 9.3, "mean_absolute_difference_in_changes_between_members_as_percent_of_their_mean_size": 5.4}, "r²SCAN-D4 against ωB97M-V": {"on_each_member's_sign": {"agree": 6, "disagree": 0}, "on_each_pair's_order": {"agree": 14, "disagree": 0, "too_close_to_tell": 1}, "mean_difference": -1.23, "mean_absolute_difference_as_percent_of_the_mean_size": 7.3, "mean_absolute_difference_in_changes_between_members_as_percent_of_their_mean_size": 8.9}, "ωB97M(2) against ωB97M-V": {"on_each_member's_sign": {"agree": 6, "disagree": 0}, "on_each_pair's_order": {"agree": 14, "disagree": 0, "too_close_to_tell": 1}, "mean_difference": -3.05, "mean_absolute_difference_as_percent_of_the_mean_size": 5.9, "mean_absolute_difference_in_changes_between_members_as_percent_of_their_mean_size": 4.2}, "CCSD(T) against ωB97M-V": {"on_each_member's_sign": {"agree": 6, "disagree": 0}, "on_each_pair's_order": {"agree": 14, "disagree": 0, "too_close_to_tell": 1}, "mean_difference": -5.75, "mean_absolute_difference_as_percent_of_the_mean_size": 11.2, "mean_absolute_difference_in_changes_between_members_as_percent_of_their_mean_size": 7.0}}}, {"quantity": "the saddle point's enthalpy over the separate reactants at 298 K, in kJ/mol", "methods_and_checks": ["Single points, in Gaussian bases, on PBE0-D3(BJ) structures, with shared vibrational and spin–orbit terms. CCSD(T) is in a triple-zeta basis, with MP2's correction to quadruple zeta. A member may never have been made. The check that follows covers only the members that are marked as within it. A check on 9 measured activation energies (of β-hydride elimination from alkyls of B, Al and Ga, and of the decay of SiH4, Si2H6 and GeH4) missed its marks, as only 5 gave a saddle in PBE0. With ωB97M-V added for such saddles, 9 of the same cases give one, and ωB97M-V is off by a mean of 10 kJ/mol (6.3%), and most on Si2H6, whose saddle lies under its products. Its changes between like molecules are 83% off, and too few are clear for a verdict. Any complex of the two reactants isn't calculated here. Where a Lewis acid meets a base such as NH3 or H2O, the barrier from their complex can be higher by 100 kJ/mol or more."], "members": [{"member": "ZnF2", "note": "The saddle lies below the separate reactants, which first bind to each other. In enthalpy the saddle lies below the separate products, so parting those takes more than this barrier.", "ωB97M-V": -9.2, "PBE0-D3(BJ)": -17.4, "r²SCAN-D4": -18.8, "ωB97M(2)": -8.5, "CCSD(T)": -17.1}, {"member": "SeF2", "ωB97M-V": 96.0, "PBE0-D3(BJ)": 79.5, "r²SCAN-D4": 70.2, "ωB97M(2)": 99.3, "CCSD(T)": 98.7}, {"member": "TeF2", "ωB97M-V": 63.1, "PBE0-D3(BJ)": 49.2, "r²SCAN-D4": 45.5, "ωB97M(2)": 65.4, "CCSD(T)": 63.1}], "agreement": {"margin": 4.0, "all methods": {"on_each_member's_sign": {"agree": 3, "disagree": 0}, "on_each_pair's_order": {"agree": 3, "disagree": 0}}, "PBE0-D3(BJ) against ωB97M-V": {"on_each_member's_sign": {"agree": 3, "disagree": 0}, "on_each_pair's_order": {"agree": 3, "disagree": 0}, "mean_difference": -12.9, "mean_absolute_difference_as_percent_of_the_mean_size": 22.9, "mean_absolute_difference_in_changes_between_members_as_percent_of_their_mean_size": 7.9}, "r²SCAN-D4 against ωB97M-V": {"on_each_member's_sign": {"agree": 3, "disagree": 0}, "on_each_pair's_order": {"agree": 3, "disagree": 0}, "mean_difference": -17.7, "mean_absolute_difference_as_percent_of_the_mean_size": 31.5, "mean_absolute_difference_in_changes_between_members_as_percent_of_their_mean_size": 15.4}, "ωB97M(2) against ωB97M-V": {"on_each_member's_sign": {"agree": 3, "disagree": 0}, "on_each_pair's_order": {"agree": 3, "disagree": 0}, "mean_difference": 2.1, "mean_absolute_difference_as_percent_of_the_mean_size": 3.7, "mean_absolute_difference_in_changes_between_members_as_percent_of_their_mean_size": 2.5}, "CCSD(T) against ωB97M-V": {"on_each_member's_sign": {"agree": 3, "disagree": 0}, "on_each_pair's_order": {"agree": 3, "disagree": 0}, "mean_difference": -1.73, "mean_absolute_difference_as_percent_of_the_mean_size": 6.3, "mean_absolute_difference_in_changes_between_members_as_percent_of_their_mean_size": 10.1}}}]}